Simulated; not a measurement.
{"material": "amorphous Hf₅₁Si₂₇Nb₂₂ oxide", "family": "amorphous high-κ oxides", "design": {"base": "Hf", "second": "Nb", "second_percent": 22, "third": "Si", "third_percent": 27, "fourth": null, "fourth_percent": 0, "nitrogen": 0}, "nominal_atomic_percent": {"Hf": 16.4, "Nb": 7.07, "O": 67.85, "Si": 8.68}, "method": "One cell of this glass, which learned potentials quenched from the melt and DFT then relaxed. One cell's values scatter about the glass's. Springs kept the hot anions from pairing. So fast a quench leaves more disorder than a real glass has, and the composition may really crystallise or unmix. VASP then calculated the cells in r²SCAN+rVV10 at one k-point, without spin. A cell counts as relaxed if no force is over 0.15 eV/Å. A learned potential proposes how the ions follow a strain or a field, and directions in which it slides are pinned. That can leave one cell's modulus a fifth too high. The moduli are Voigt's averages, an upper bound. Neighbours are counted within 1.32 times the cation's usual distance to its three nearest anions, and their means are over the cations. The mean bond length averages each kind of bond's median. The formation energy is from the elements' crystals and molecules, whose runs had their own cutoff and k-meshes, with no correction. The electrons' responses are plain r²SCAN's. The spectrum is of independent electrons on a finer mesh, with the empty bands raised by HSE06's shift. Tauc's line is fitted where α is 30,000 to 200,000 per cm, and no gap is given where it ends well below the cells' lowest transitions. The index is at 633 nm, from ε∞ in a finite field, with that spectrum's dispersion.", "check_against_measurements": {"summary": "Against measurements on dense films and bulk glasses of oxides and oxynitrides, this method's mean error, and its root-mean-square error in a change, were: density 1% low and 5% (45 cases); Young's modulus 18% low and 21% (29 cases); index 1% high and 3% (34 cases); dielectric constant κ 3% low and 37% (76 cases); Tauc gap 13% low and 23% (31 cases, and 1 with no value). Over amorphous materials of all sorts, they were 1% high and 2% for 50 bond lengths, and 1% high and 13% for 53 coordination numbers. No formation energy or thermal conductivity was compared.", "properties": {"density": {"bar": "met", "least_change_taken_as_resolved": "12%"}, "Young's modulus": {"bar": "missed, with an error in a change of 21% (23% among films), against a bar of 11% and 64% for predicting no change", "least_change_taken_as_resolved": "26%"}, "refractive index": {"bar": "missed, with an error in a change of 4.1% among films, against a bar of 3.5% and 19% for predicting no change", "least_change_taken_as_resolved": "7%"}, "dielectric constant κ": {"bar": "missed, with an error in a change of 37% (45% among films), against a bar of 15% and 90% for predicting no change", "least_change_taken_as_resolved": "57%"}, "Tauc gap": {"bar": "missed, with an error in a change of 23%, against a bar of 9% and 39% for predicting no change", "least_change_taken_as_resolved": "26%"}, "mean bond length": {"bar": "missed, with an error in a change of 2.7% among films, against a bar of 2% and 22% for predicting no change", "least_change_taken_as_resolved": "4%"}, "mean coordination number": {"bar": "missed, with an error in a change of 13% (15% among films), against a bar of 10% and 69% for predicting no change", "least_change_taken_as_resolved": "17%"}}}, "atoms_in_the_cell": {"Hf": 17, "Nb": 6, "O": 67, "Si": 9}, "density_g_per_cm3": 6.279, "youngs_modulus_gpa": 86.03, "mean_coordination": 5.375, "mean_bond_length_angstrom": 1.972, "formation_energy_ev_per_atom": -3.319, "static_dielectric_constant": 12.541, "refractive_index": 1.94, "tauc_gap_ev": 4.329, "bulk_modulus_gpa": 79.501, "shear_modulus_gpa": 32.596, "electronic_dielectric_constant": 3.648, "hse06_gap_between_levels_at_gamma_ev": 4.243, "failures": [], "structure_from_the_learned_potential": {"cubic_cell_side_angstrom": 10.944, "positions_angstrom": {"Hf": [[0.781, 9.175, 6.623], [8.383, 1.988, 2.224], [6.525, 0.004, 5.584], [7.233, 0.409, 10.404], [0.31, 3.449, 7.207], [2.91, 10.143, 4.335], [9.701, 1.067, 5.222], [7.855, 9.545, 2.83], [1.886, 3.158, 10.669], [10.757, 7.335, 10.288], [1.547, 6.644, 4.69], [2.406, 0.815, 7.941], [4.833, 2.111, 3.788], [8.871, 4.258, 10.608], [10.778, 0.054, 9.861], [1.517, 3.545, 4.067], [5.557, 3.095, 9.405]], "Nb": [[3.365, 6.419, 10.747], [3.144, 4.283, 7.565], [8.427, 2.273, 8.081], [9.781, 6.627, 7.37], [7.199, 3.744, 5.028], [6.759, 7.293, 5.496]], "O": [[10.232, 7.091, 1.234], [5.868, 6.869, 7.122], [6.719, 1.543, 8.638], [6.878, 9.037, 4.682], [5.137, 6.855, 4.545], [1.495, 10.764, 3.117], [0.282, 0.537, 0.776], [2.949, 1.707, 0.55], [10.012, 4.93, 6.727], [7.43, 3.89, 9.178], [0.207, 2.575, 5.138], [1.038, 10.282, 8.381], [2.339, 2.608, 6.941], [7.875, 0.318, 3.942], [4.203, 8.392, 8.478], [4.318, 7.591, 0.86], [2.166, 10.783, 6.195], [6.226, 9.037, 1.882], [5.32, 5.483, 2.321], [8.594, 2.826, 4.245], [8.834, 7.843, 3.333], [4.302, 5.889, 9.134], [1.832, 7.295, 10.345], [1.195, 3.206, 1.933], [6.64, 3.233, 2.572], [0.073, 7.87, 8.204], [2.793, 4.887, 0.519], [4.976, 1.043, 2.181], [7.822, 3.545, 6.713], [7.468, 5.664, 4.85], [5.408, 1.336, 10.651], [4.089, 0.066, 8.559], [5.371, 3.972, 0.235], [1.497, 4.452, 8.659], [0.07, 4.722, 0.21], [5.866, 9.788, 7.036], [10.142, 1.125, 3.058], [9.434, 6.124, 9.291], [2.957, 2.262, 4.023], [3.006, 5.466, 3.723], [3.46, 3.142, 9.31], [7.966, 0.1, 1.335], [0.334, 5.131, 3.236], [3.296, 6.221, 6.914], [1.139, 1.712, 9.356], [2.302, 8.431, 5.358], [5.152, 4.17, 4.536], [9.843, 3.302, 8.943], [10.181, 1.731, 7.158], [0.74, 7.762, 3.293], [6.185, 2.061, 5.275], [8.957, 0.609, 9.307], [4.069, 10.166, 0.642], [4.641, 0.214, 4.713], [10.124, 9.611, 2.298], [7.549, 5.207, 0.833], [8.331, 7.523, 6.679], [9.489, 3.669, 1.796], [8.092, 0.849, 6.53], [0.051, 7.256, 5.891], [3.827, 8.995, 3.02], [8.083, 2.363, 0.23], [6.258, 9.792, 9.641], [10.234, 9.196, 10.38], [1.605, 4.712, 5.811], [4.934, 3.827, 7.513], [10.431, 10.201, 5.598]], "Si": [[10.268, 7.952, 2.586], [4.622, 5.528, 3.776], [4.262, 0.838, 0.758], [0.022, 4.347, 1.826], [0.138, 0.035, 2.291], [4.433, 6.922, 7.835], [5.141, 9.769, 8.474], [4.635, 8.994, 1.643], [6.267, 4.479, 1.462]]}}, "structure_relaxed_by_dft": {"cubic_cell_side_angstrom": 10.914, "positions_angstrom": {"Hf": [[0.793, 9.22, 6.681], [8.334, 1.938, 2.199], [6.519, 10.91, 5.526], [7.217, 0.37, 10.379], [0.299, 3.417, 7.226], [2.908, 10.191, 4.379], [9.69, 1.085, 5.192], [7.881, 9.465, 2.803], [1.858, 3.147, 10.641], [10.679, 7.352, 10.3], [1.784, 6.691, 4.925], [2.423, 0.872, 7.982], [4.799, 2.135, 3.769], [8.822, 4.218, 10.533], [10.729, 0.055, 9.844], [1.478, 3.601, 4.04], [5.51, 3.03, 9.367]], "Nb": [[3.322, 6.417, 10.678], [3.115, 4.28, 7.514], [8.366, 2.237, 8.031], [9.759, 6.634, 7.373], [7.205, 3.742, 4.962], [6.736, 7.281, 5.463]], "O": [[10.357, 7.097, 1.312], [5.845, 6.826, 7.086], [6.665, 1.488, 8.583], [6.858, 9.008, 4.624], [5.075, 6.854, 4.528], [1.534, 10.77, 3.104], [0.278, 0.552, 0.773], [2.912, 1.65, 0.496], [10.012, 4.939, 6.737], [7.379, 3.842, 9.103], [0.195, 2.608, 5.152], [1.101, 10.266, 8.446], [2.305, 2.61, 6.916], [7.875, 0.289, 3.905], [4.177, 8.372, 8.443], [4.26, 7.537, 0.896], [2.122, 10.867, 6.221], [6.213, 8.984, 1.881], [5.294, 5.468, 2.296], [8.594, 2.818, 4.173], [8.881, 7.795, 3.381], [4.18, 5.856, 9.011], [1.793, 7.302, 10.287], [1.198, 3.182, 1.861], [6.602, 3.218, 2.538], [10.895, 7.949, 8.247], [2.783, 4.877, 0.479], [4.924, 1.023, 2.188], [7.834, 3.534, 6.647], [7.428, 5.673, 4.777], [5.389, 1.296, 10.631], [4.121, 0.075, 8.501], [5.334, 3.97, 0.195], [1.515, 4.466, 8.647], [0.046, 4.711, 0.163], [5.874, 9.716, 6.974], [10.13, 1.131, 3.051], [9.383, 6.117, 9.285], [2.915, 2.293, 3.977], [2.976, 5.42, 3.716], [3.426, 3.03, 9.232], [7.996, 0.041, 1.317], [0.215, 5.03, 3.196], [3.255, 6.279, 6.776], [1.057, 1.774, 9.298], [2.402, 8.529, 5.502], [5.142, 4.166, 4.519], [9.794, 3.291, 8.899], [10.147, 1.693, 7.147], [0.834, 7.68, 3.473], [6.215, 2.062, 5.205], [8.912, 0.604, 9.261], [4.046, 10.096, 0.645], [4.628, 0.273, 4.746], [10.185, 9.559, 2.373], [7.533, 5.193, 0.814], [8.311, 7.5, 6.624], [9.453, 3.556, 1.672], [8.06, 0.853, 6.491], [0.199, 7.232, 6.015], [3.816, 9.005, 3.068], [7.961, 2.319, 0.2], [6.253, 9.721, 9.597], [10.115, 9.205, 10.424], [1.648, 4.697, 5.839], [4.899, 3.799, 7.456], [10.41, 10.182, 5.596]], "Si": [[10.362, 7.901, 2.706], [4.6, 5.514, 3.748], [4.228, 0.799, 0.753], [10.904, 4.291, 1.771], [0.169, 0.046, 2.294], [4.39, 6.927, 7.754], [5.148, 9.732, 8.419], [4.61, 8.943, 1.675], [6.238, 4.466, 1.428]]}}, "run_times": ["melt and quench on the learned potential PET-MAD-S 1.6 (with VASP's single points, to correct its pressure), 6 runs (96 to 103 atoms): 4,176 to 7,255 s each on 4 vCPUs (AMD EPYC, Intel Xeon).", "r²SCAN+rVV10 relaxation in VASP, 6 runs (96 to 103 atoms): 424 to 1,623 s each on 16 vCPUs (AMD EPYC).", "r²SCAN response to a field in VASP, 4 runs (99 to 103 atoms): 2,412 to 3,460 s each on 16 vCPUs (AMD EPYC).", "r²SCAN+rVV10 force constants in VASP, 4 runs (99 to 103 atoms): 585 to 2,006 s each on 16 vCPUs (AMD EPYC).", "r²SCAN+rVV10 elastic constants in VASP, 6 runs (96 to 103 atoms): 807 to 1,933 s each on 16 vCPUs (AMD EPYC, Intel Xeon).", "HSE06 levels in VASP, 4 runs (99 to 103 atoms): 205 to 342 s each on 16 vCPUs (AMD EPYC).", "r²SCAN optical spectrum in VASP, 4 runs (99 to 103 atoms): 750 to 971 s each on 16 vCPUs (AMD EPYC).", "r²SCAN response to a field in VASP (again, by damped steps, as the Born charges had missed their sum rule) (103 atoms): 3,386 s on 16 vCPUs (AMD EPYC)."]}